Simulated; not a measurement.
{"formula": "RbScSnBr6", "space_group": "P312", "property": "Bader charges", "method": {"name": "r²SCAN+rVV10, with Bader's analysis of the density", "program": "our DFT code", "known_error": "In our tests on over 100 crystals, our DFT code's and VASP's mean charges of an element differed by 0.01 e in the median, and by about 0.3 e at most, in perchlorates, where our DFT code's match a calculation with all the electrons."}, "notes": ["A Bader charge is not an oxidation state: in a salt it's usually smaller, and in an alloy it also counts how the atoms share the space.", "Our own script averages the atoms' charges, and gives any maximum of the density on a bond between two like atoms of a non-metal or metalloid to those atoms.", "The values leave out spin–orbit coupling.", "The remaining notes are on the crystal's structure and ground state.", "The gap of a halide in r²SCAN+rVV10 is typically 25 to 35% too narrow, by our tests."], "structure": {"cell": {"a": 7.357, "c": 7.018}, "sites": [["Rb", "1a", 0, 0, 0], ["Sc", "1d", "1/3", "2/3", 0.5], ["Sn", "1f", "2/3", "1/3", 0.5], ["Br", "6l", 0.0307, 0.387, 0.2768]], "relaxed_in": "r²SCAN+rVV10", "starting_structure": "a calculated one from the Alexandria database"}, "values": {"mean_charges_e": {"Rb": 0.86, "Sc": 1.93, "Sn": 1.22, "Br": -0.67}, "mean_basin_volumes_Å3": {"Rb": 29.4, "Sc": 10.5, "Sn": 23.4, "Br": 41.8}}, "ground_state": {"method": "r²SCAN+rVV10", "program": "our DFT code", "energy_above_hull_meV_per_atom": 43, "magnetic_order": "none"}, "notes_on_the_results": {"notes": ["The basins leave out 5% of the cell, where the density is under 0.001 electrons per bohr³."]}, "run_times": {"this_property": ["Our DFT code, r²SCAN+rVV10 single point with Bader charges (9 atoms, 150 k-points): 35 s on 4 vCPUs (Intel Xeon)."]}}